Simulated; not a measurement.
{"step": "C2H6* → C2H5* + H*", "face": "tetragonal MoSi₂(110)", "about": "Part of a network of reactions for the thermal atomic layer deposition of MoSi2 on itself. The slab was cut from the crystal at rev-vdW-DF2's lattice (a = 3.215, c = 7.867 Å), and is 6.8 Å thick, with its lowest 50% of atoms held and Mo and Si outermost. In rev-vdW-DF2 its surface energy is 8% above that of the lowest face that was tried, (112), at chemical potentials midway between those of the film's equilibria with its two neighbouring solids. In rev-vdW-DF2's tests of this slab with Cl, CO and an adatom, a finer k-mesh than the energies' moved an energy of adsorption by up to 0.005 eV (0.2%), a wider cell (where the site was the same) by 0.007 eV (0.3%), and more held layers by 0.04 eV (2.1%), where the percentages are of those energies' mean size. The film is taken to be this form of the crystal, though it may grow in another, or be amorphous.", "method": "Plane-wave PAW DFT in our DFT code. rev-vdW-DF2 made the structures and vibrations, from starts that learned potentials proposed, and r²SCAN+rVV10, optB88-vdW and RPBE are single points on those structures. optB88-vdW is close kin to rev-vdW-DF2, so their agreement shows little, and RPBE has no dispersion, so it binds large fragments too weakly. A star marks what is adsorbed. Each fragment is alone in its cell on a clean face, where a film that grows is crowded and rough. Energies are electronic, with no zero-point energy unless they say so. The slab is Mo28Si56, with its lowest 42 atoms held, in a cell of 1.25 nm² by 25 Å, with a dipole correction. Its k-mesh is 2×2 shifted for structures and 3×3 for energies, which are extrapolated from a Gaussian smearing of 0.2 eV. Each energy had a search for lower electronic states. rev-vdW-DF2's also tested for a magnet, and the other methods have spin only where it found one. Wavenumbers are with the slab held still, so by the reduced mass the stretch of a bond to one of its atoms is too low, by up to about half where that atom is much the lighter. Reactants and products are each at their lowest found, and apart, from runs that aren't among those timed here. Free molecules and solids were relaxed in rev-vdW-DF2 too, in cells and meshes of their own, and each method has one cutoff for them and the slab. Atoms count as bonded within 1.22 times the sum of their covalent radii plus 0.1 Å, and hollows of different stacking aren't told apart.", "search": "The learned potential PET-MAD began 18 scans and 40 guesses with the bonds half made, and refined the lowest, which it also tried at 24 other places. Another learned potential climbed from 32 copies of the lowest tops. DFT tried 4 of the lowest paths, and a lower one may exist. Moves between sites and conformers are taken to be faster than the step. One calculator jumped between all these structures, which is the likely cause of any warning on its trajectory's energy.", "known_errors": ["Against 15 barriers of small molecules on Ru, Rh, Ir and NiAl, derived from measurements (three are those of functionals that match molecular beams, one of them RPBE), the mean absolute error was 0.41 eV (46% of the mean size) in rev-vdW-DF2, 0.50 (55%) in r²SCAN+rVV10, 0.35 (39%) in optB88-vdW and 0.16 (18%) in RPBE. On average rev-vdW-DF2 put the 7 from the gas 0.56 eV (77%) too low, the 5 splittings on the surface 0.29 eV (31%) too low and the 3 recombinations 0.28 eV (22%) too high. In rev-vdW-DF2, 29 differences between them of over 0.2 eV (0.87 on average) were 58% off, and 86% had the right sign. So rev-vdW-DF2 missed our pass mark (0.2 eV and 25%, with differences under 50% off and 85% right in sign). RPBE met it. Trends between faces are barely tested. No measured case had a halogen, a precursor or a large ligand, or was on Mo or a silicide.", "A random 162 steps were searched again on PET-MAD alone, about three times as hard and from another seed. In rev-vdW-DF2 its top was over 0.1 eV lower (about 14% of a typical barrier) in 24, and that much higher in 11. Only 10 of the lower ones were converged saddles that lead to the products, and those were at most 0.5 eV lower.", "As a test of the program alone, VASP made r²SCAN+rVV10 single points on the same structures for 1099 steps of smaller fragments without spin. Its barriers differed from our DFT code's by a mean 0.004 eV (0.6% of their mean size), and by at most 0.03."], "outcome": "The top is a saddle that was converged on DFT's forces, with a negative curvature along its mode. DFT relaxations from its two sides gave the structures before and after it. Those could stop at 0.05 eV/Å, so either may be a shelf and no true minimum.", "top_above_the_reactants_eV": {"rev-vdW-DF2": 0.93, "r²SCAN+rVV10": 1.02, "optB88-vdW": 0.99, "RPBE": 1.13, "range": "0.20 eV, 20% of their mean size (0.09 eV without RPBE)"}, "top_above_the_free_molecule_eV": {"rev-vdW-DF2": 0.56, "r²SCAN+rVV10": 0.61, "optB88-vdW": 0.6, "RPBE": 1.27, "range": "0.71 eV, 93% of their mean size (0.05 eV without RPBE)", "signs": "agree"}, "reaction_energy_eV": {"rev-vdW-DF2": 0.44, "r²SCAN+rVV10": 0.53, "optB88-vdW": 0.41, "RPBE": 0.7, "range": "0.29 eV, 56% of their mean size (0.12 eV without RPBE)", "signs": "agree"}, "rates": {"about": "By transition-state theory, at kT/h over the highest in free energy of the top and the two sides, with no tunnelling, diffusion or count of equivalent paths. Where two fragments meet, a constant is per site, and is to be multiplied by both coverages. The adsorbate's atoms vibrate harmonically on a rigid slab, with imaginary modes and those under 50 cm⁻¹ raised to that, which understates the entropy of what is loosely bound.", "°C": [200, 300, 400], "forward": {"rev-vdW-DF2_zero_point_change_to_the_top_eV": -0.14, "rev-vdW-DF2_prefactor_over_the_top_at_300_°C_per_s": "8.7e+11", "log10_rate_constant_per_s": {"rev-vdW-DF2": [3.5, 5.0, 6.1], "r²SCAN+rVV10": [2.5, 4.2, 5.4], "optB88-vdW": [2.8, 4.4, 5.6], "RPBE": [1.3, 3.2, 4.5], "range": [2.2, 1.8, 1.6], "range_without_RPBE": [1.0, 0.8, 0.7]}}, "backward": {"rev-vdW-DF2_zero_point_change_to_the_top_eV": 0.01, "rev-vdW-DF2_prefactor_over_the_top_at_300_°C_per_s": "1.5e+13", "log10_rate_constant_per_s": {"rev-vdW-DF2": [7.8, 8.8, 9.4], "r²SCAN+rVV10": [7.8, 8.8, 9.4], "optB88-vdW": [6.7, 7.9, 8.7], "RPBE": [8.4, 9.3, 9.9], "range": [1.7, 1.4, 1.2], "range_without_RPBE": [1.1, 0.9, 0.7]}}, "from_the_gas": {"about": "Of an ideal gas that is trapped at every collision, and then either leaves or takes this step, on 15 sites a nm².", "collisions_per_site_and_s_at_10_Pa": [15000.0, 13000.0, 12000.0], "log10_chance_per_collision": {"rev-vdW-DF2": [-7.6, -6.7, -5.9], "r²SCAN+rVV10": [-8.2, -7.1, -6.3], "optB88-vdW": [-8.0, -7.0, -6.2], "RPBE": [-15.2, -12.9, -11.3], "range": [7.6, 6.2, 5.4], "range_without_RPBE": [0.6, 0.4, 0.4]}}}, "in_rev-vdW-DF2": {"apart": {"C2H6*": "H to 1 Mo", "C2H5*": "C to 1 Si", "H*": "H to 1 Mo"}, "along_the_path": {"before": {"eV_against_the_top_on_the_structures_mesh": -0.93, "parting_C5–H8_Å": 1.13, "bonded": "H to 1 Mo"}, "top": {"eV_against_the_top_on_the_structures_mesh": 0.0, "parting_C5–H8_Å": 1.71, "bonded": "C to 1 Mo; H to 1 Mo and 1 Si"}, "after": {"eV_against_the_top_on_the_structures_mesh": -0.14, "parting_C5–H8_Å": 2.32, "bonded": "C to 1 Mo; H to 1 Mo and 1 Si"}}, "at_the_top": {"bonds_to_the_slab_Å": {"C5–Mo(s)": [2.42], "H8–Mo(s)": [1.77], "H8–Si(s)": [1.88]}, "own_bonds_Å": {"C1–H2": 1.1, "C1–H3": 1.1, "C1–H4": 1.1, "C1–C5": 1.52, "C5–H6": 1.1, "C5–H7": 1.1}, "bader_charge_e": -0.49, "bader_charges_e": {"C1": 0.03, "H2": -0.0, "H3": -0.02, "H4": -0.02, "C5": -0.21, "H6": -0.01, "H7": -0.0, "H8": -0.26}, "work_function_eV": {"clean": 4.45, "with_it": 4.38}, "d_band_centre_of_the_bonded_atoms_when_clean_eV": -0.11, "largest_move_of_a_slab_atom_Å": 0.09, "wavenumbers_cm-1": "693i 37 79 134 221 258 347 560 693 906 943 993 1123 1205 1357 1408 1432 1434 1702 2907 2948 2963 2975 3003", "structure_Å": "C1 0.00 0.00 3.19; H2 -0.24 -0.09 4.27; H3 0.46 -0.95 2.87; H4 0.77 0.78 3.09; C5 -1.25 0.32 2.39; H6 -1.73 1.24 2.75; H7 -1.99 -0.49 2.50; H8 -0.44 1.30 1.25; Mo(s) -1.12 0.28 -0.03; Si(s) 0.57 2.29 0.01"}}, "notes": ["In RPBE the reactant lies above the free molecule at this structure, so that method's rates here mean little.", "No barrier was sought between the gas and its adsorbed state."], "run_times": ["a search for a fragment's poses with the learned potential PET-MAD (92 atoms): 241 s on 16 vCPUs (Intel Xeon).", "a search for a step's saddles with the learned potential PET-MAD (92 atoms): 657 s on 16 vCPUs (Intel Xeon).", "rev-vdW-DF2 search for a saddle and its ends in our DFT code, with the learned potential PET-MAD choosing the steps, 2 runs (92 atoms): 365 to 3,011 s each on 16 vCPUs (AMD EPYC, Intel Xeon).", "rev-vdW-DF2 relaxation of a slab in our DFT code (84 atoms): 23 s on 16 vCPUs (AMD EPYC).", "rev-vdW-DF2 single point on a slab in our DFT code, with a search for lower electronic states, 3 runs (84 to 92 atoms): 23 to 313 s each on 16 vCPUs (AMD EPYC).", "r²SCAN+rVV10 single point on a slab in our DFT code, with a search for lower electronic states, 2 runs (84 to 92 atoms): 89 to 175 s each on 16 vCPUs (AMD EPYC).", "optB88-vdW single point on a slab in our DFT code, with a search for lower electronic states, 2 runs (84 to 92 atoms): 34 to 53 s each on 16 vCPUs (AMD EPYC).", "RPBE single point on a slab in our DFT code, with a search for lower electronic states, 2 runs (84 to 92 atoms): 37 s each on 16 vCPUs (AMD EPYC).", "searches for saddles and their ends with a learned potential, and not DFT (92 atoms): 23 s on one shared H100.", "rev-vdW-DF2 force constants of an adsorbate by finite differences in our DFT code, 2 runs (92 atoms): 318 to 625 s each on 16 vCPUs (AMD EPYC, Intel Xeon)."]}